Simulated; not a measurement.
{"formula": "HfNb(PO4)3", "space_group": "R3c", "property": "Seebeck coefficient against doping and temperature", "of": {"carriers": "holes"}, "method": {"name": "Boltzmann equation at a constant relaxation time, on HSE06's bands with spin–orbit coupling, as our own script fitted them to its levels and r²SCAN's", "program": "The DFT code and BoltzTraP2 26.3.1", "known_error": "In our only tests with gaps over 1 eV in r²SCAN, on three oxides and TiCoSb, whose gaps reach 2.2 eV, it fell short of all 14 measured coefficients, typically by a third."}, "notes": ["BoltzTraP2 interpolated the bands from 41 k-points that symmetry leaves distinct, and misses further points near the edges by about 1 meV.", "Each mass is that of one parabolic band with as many holes and the same conductivity or Seebeck coefficient.", "The values without an axis are for grains of all orientations side by side.", "While one sign of carrier conducts, the coefficient depends on how the relaxation time changes with energy, and not on its length. The second set of values has scattering in proportion to the density of states, which in doped crystals missed measurements by more, nearly always falling short, and sometimes had the wrong sign.", "Doping only moves the Fermi level in the static crystal's bands, which is crude at 10²¹ per cm³. Phonon drag and polarons are left out, and whether the crystal can be so doped or so heated isn't calculated.", "The remaining notes are on the crystal's structure and ground state.", "In a wide-gap oxide of Ti, V, Nb, Ta, Mo or W, the gap in r²SCAN is typically 0 to 15% below the measured edge of absorption, by our tests."], "caution": "Some of these results are doubtful; see the notes after them.", "structure": {"cell": {"a": 8.781, "c": 22.522}, "sites": [["Hf", "6a", 0, 0, -0.0016], ["Nb", "6a", 0, 0, 0.2155], ["P", "18b", 0.0564, 0.3813, 0.2745], ["O", "18b", 0.0231, 0.1967, 0.5534], ["O", "18b", 0.0439, 0.2003, 0.2647], ["O", "18b", 0.1453, 0.4602, 0.6179], ["O", "18b", 0.1739, 0.4665, 0.3295]], "relaxed_in": "r²SCAN", "starting_structure": "a calculated one from the Materials Project"}, "values": {"net_doping_per_cm3": [1e+18, 1e+19, 1e+20, 1e+21], "seebeck_coefficient_microvolt_per_K": {"300 K": [753, 555, 356, 156], "600 K": [801, 603, 404, 205], "900 K": [833, 634, 436, 237]}, "seebeck_coefficient_with_scattering_by_density_of_states_microvolt_per_K": {"300 K": [746, 548, 350, 158], "600 K": [802, 603, 405, 206], "900 K": [831, 633, 434, 236]}, "seebeck_coefficient_by_axis_microvolt_per_K": {"a": {"300 K": [751, 552, 354, 154], "600 K": [800, 601, 403, 204], "900 K": [832, 634, 435, 237]}, "c": {"300 K": [757, 559, 360, 161], "600 K": [804, 606, 407, 208], "900 K": [834, 636, 438, 239]}}, "conductivity_over_relaxation_time_1e18_per_ohm_m_s": {"300 K": [0.004, 0.04, 0.39, 3.5], "600 K": [0.0027, 0.027, 0.27, 2.5], "900 K": [0.0021, 0.021, 0.2, 1.9]}, "conductivity_over_relaxation_time_by_axis_1e18_per_ohm_m_s": {"a": {"300 K": [0.0039, 0.039, 0.38, 3.4], "600 K": [0.0026, 0.026, 0.26, 2.3], "900 K": [0.002, 0.02, 0.19, 1.8]}, "c": {"300 K": [0.0042, 0.042, 0.42, 3.7], "600 K": [0.0029, 0.029, 0.29, 2.7], "900 K": [0.0023, 0.023, 0.23, 2.1]}}, "fermi_level_below_the_valence_band_top_eV": {"300 K": [-0.18, -0.12, -0.06, 0.01], "600 K": [-0.4, -0.28, -0.16, -0.04], "900 K": [-0.64, -0.46, -0.28, -0.09]}, "conductivity_mass_in_electron_masses": {"300 K": [7.1, 7.1, 7.1, 8.1], "600 K": [10, 10, 11, 11], "900 K": [14, 14, 14, 15]}, "seebeck_mass_in_electron_masses": {"300 K": [7.5, 7.5, 7.4, 6.5], "600 K": [5.4, 5.4, 5.4, 5.0], "900 K": [4.6, 4.6, 4.6, 4.4]}, "highest_power_factor_over_relaxation_time_1e10_W_per_m_K2_s": {"300 K": 8.9, "600 K": 10, "900 K": 11}, "doping_at_that_power_factor_per_cm3": {"300 K": 7e+20, "600 K": 1e+21, "900 K": 1e+21}, "seebeck_coefficient_at_that_power_factor_microvolt_per_K": {"300 K": 193, "600 K": 205, "900 K": 237}, "gap_of_these_bands_eV": 4.67}, "ground_state": {"method": "r²SCAN", "program": "dft", "energy_above_hull_meV_per_atom": 0, "magnetic_order": "none"}, "notes_on_the_results": {"notes": ["The holes are so heavy that they may hop rather than move in bands, which the calculation assumes.", "The bands are r²SCAN's, corrected by a fit to HSE06's own levels at 34 k-points. Near the edges the fit misses a point that is left out of it by about 1 meV, on average.", "The bands have a gap of 4.67 eV, against a gap of 3.57 eV in r²SCAN with spin–orbit coupling.", "Within 0.3 eV of their top, the valence bands have maxima at Γ (one valley), at Γ (one valley, shared by 2 bands, 0.02 eV lower), at a point near k = (0.38, 0, 1.33) (6 valleys, 0.16 eV lower), at the zone-boundary point k = (0, 0, 1.5) (one valley, 0.23 eV lower) and further off at other points. Here k is in the reciprocal axes of the conventional cell. Valleys with a barrier of under 15 meV between them count as one.", "The highest power factor is sought among the dopings of 10¹⁷ to 10²¹ per cm³ that give the coefficient the carriers' own sign, and leave the Fermi level within 0.5 eV of the gap. At 600 and 900 K it is still rising at one of those limits."]}, "run_times": {"this_property": ["r²SCAN+SOC single point with band energies, 4 runs (34 atoms, 25 k-points): from 43 s (bands at 4 k-points) to 1.8 min (bands at 37 k-points) on 16 vCPUs (Intel Xeon), summing to 5.1 min.", "Gaussian-process model of a hybrid's correction to the bands, 3 runs: 2 to 3 s each on 4 vCPUs (Intel Xeon), summing to 7 s.", "HSE06+SOC single point with band energies, 5 runs (34 atoms, 2×2×2 k-mesh, bands at 6 k-points, light settings): 5.0 to 8.0 min each on 32 vCPUs (Intel Xeon), summing to 30 min.", "BoltzTraP2, band interpolation and Boltzmann transport (34 atoms, 44 bands, 41 irreducible k-points): 8 s on 4 vCPUs (Intel Xeon).", "BoltzTraP2, band interpolation and search for valleys (34 atoms, 44 bands, 41 irreducible k-points): 4 s on 4 vCPUs (Intel Xeon).", "Together these used 17 vCPU-hours."]}}